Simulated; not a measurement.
{"formula": "Cu2F3", "space_group": "C2/c", "property": "magnetic ground state among collinear orders", "method": {"name": "r²SCAN", "program": "dft", "known_error": "On oxides and halides that come out as metals without a U in our tests, it told rightly whether a magnet has a net moment or is an antiferromagnet in 25 of 44, and gave moments to 32 of 38 that have no magnetic order. Its competing phases and elements may have used any of our builds. Put on one zero, their energies agreed within 0.13 meV per atom in nine of ten, but about one magnetic run in fifty ended in another state."}, "notes": ["The moments are spins alone, and a site's is that within a sphere whose radius is about 0.4 of its atom's shortest bond.", "A label such as F1 counts that element's sites, in the structure's order.", "Without a U, r²SCAN can turn an insulating oxide or halide with moments into a metal.", "r²SCAN can give a metal moments that are too large, or that the real one lacks, and can choose the wrong order."], "caution": "Some of these results are doubtful; see the notes after them.", "structure": {"cell": {"a": 9.674, "b": 4.967, "c": 5.538, "beta": 117}, "sites": [["Cu", "8f", 0.1068, 0.2504, 0.0663], ["F", "4e", 0, 0.0328, 0.25], ["F", "8f", 0.1699, 0.4584, 0.83]], "relaxed_in": "r²SCAN", "starting_structure": "a calculated one from the Alexandria database"}, "values": {"magnetic_order": "ferromagnetic", "kind_of_order_is_decided_in_this_method": false, "net_moment_μB_per_formula_unit": 1.0, "magnetisation_T": 0.2, "site_moments_μB": {"Cu": 0.42, "F1": 0.06, "F2": 0.06}, "spin_polarisation_at_fermi_level_percent": -100, "whole_band_gap_of_the_insulating_spin_eV": 1.67, "list_of_orders_from_another_structure_or_filling": [{"order": "parallel spins", "energy_meV_per_magnetic_atom": 0}, {"order": "spins opposed in all of the Cu–Cu pairs at 2.86 Å, all at 3.06 Å, all at 3.62 Å and none at 3.88 Å", "energy_meV_per_magnetic_atom": 13.6}, {"order": "spins opposed in all of the Cu–Cu pairs at 2.86 Å, 2/3 at 3.06 Å, 1/3 at 3.62 Å and 1/3 at 3.88 Å", "energy_meV_per_magnetic_atom": 19.2}, {"order": "spins opposed in none of the Cu–Cu pairs at 2.86 Å, 1/3 at 3.06 Å, 1/3 at 3.62 Å and 1/3 at 3.88 Å", "energy_meV_per_magnetic_atom": 21}]}, "ground_state": {"method": "r²SCAN", "program": "dft", "energy_above_hull_meV_per_atom": 112}, "notes_on_the_results": {"notes": ["By their coarse meshes of k-points, the list's energies can be several meV off.", "The runs in the list of orders had another structure, spin state or filling of the orbitals than the ground state, so their energies don't measure the coupling of its spins.", "The polarisation is averaged over about 0.1 eV, and is negative since it favours the minority spin.", "The crystal's relaxation began in space group R-3c with 10 atoms in the primitive cell, and didn't keep that symmetry.", "The magnetic order is undecided, since the lowest states are too close to rank with confidence. One of them has opposed spins and no net moment, and the values are for another. The pairs that F bridges at over 140° are Cu–F–Cu at 3.72 Å (143°).", "This is the lowest state found from 16 collinear starts. The list's distances and energies, per Cu, are from rougher runs with fewer k-points, on the structure to which parallel spins first relaxed. With the two compared states relaxed and with the full k-points, the best other state (spins opposed in all of the pairs at 2.86 Å, 2/3 at 3.06 Å, 1/3 at 3.62 Å and 1/3 at 3.88 Å) lies 3.3 meV per Cu higher. The list leaves out further states, from +27 up.", "Parallel spins gain 84 meV per Cu on leaving the crystal's symmetry, under which the electrons share a degenerate level's orbitals equally. That comes from filling some of those orbitals rather than others, together with the distortion, and mostly from the filling if the atoms hardly move.", "It is a half-metal, with its gap in the majority spin."]}}